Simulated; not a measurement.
{"formula": "La6CoPd3", "space_group": "P2_1/c", "property": "orbital make-up of the electronic states", "method": {"name": "r²SCAN, with Löwdin's projections of the states", "program": "our DFT code", "known_error": "In our tests on 61 crystals, our DFT code and VASP agreed within 0.05 eV on a centre and 1 point on a share nine times in ten, but another choice of orbitals often changes a share by 10 to 60% of itself, and typically moves a centre by 0.1 eV, or by 0.3 for an early metal's d and 0.7 for a metal's p."}, "notes": ["Our DFT code projects the states on free atoms' orbitals, made orthogonal by Löwdin's method, and our own script averages over energy, so counts and shares are approximate.", "A shell's centre is the mean energy of the middle 80% of its filled states, over all its element's atoms, and its marks are the means around their 10% and 90% points. Its count includes its share of the bonds, so a formally empty shell has one too.", "Energies are from the Fermi level, and states are counted down to −12 eV, or −17 for La 5d. A shell may have gaps between its marks, so its centre is a mean and needn't be a level. Weight in a distant band can pull a mark far out, and the centre too.", "Densities of states are of both spins, and are converged to about 5%, except beside narrow peaks and in dips. Those at the Fermi level are averaged over about 0.1 eV, so beside a steep edge they take in its tail.", "The rest of the states lies in shells that aren't named, such as most elements' outer s, or in no orbital, as between the atoms. Most metals' empty p shells aren't projected on, so their neighbours' counts and shares take in part of that weight.", "The d shell of La is wide enough to take in part of the neighbours' states, so its weight in the filled states and at the Fermi level can be too high.", "The f shell of La is empty in the free atom, so its count is mixed in from other states, and its weight in the filled states and at the Fermi level depends much on the projection.", "The remaining notes are on the crystal's structure and ground state.", "r²SCAN puts the magnetic metals Cr, Fe and Co too low in energy beside many of their compounds, so one that has been made can seem unstable, most of all where that element is among its competing phases."], "structure": {"cell": {"a": 7.025, "b": 7.699, "c": 12.848, "beta": 122.3}, "sites": [["La", "4e", 0.0891, 0.1914, 0.4206], ["La", "4e", 0.2358, 0.6678, 0.4305], ["La", "4e", 0.3984, 0.0572, 0.2448], ["Co", "2a", 0, 0, 0], ["Pd", "2d", 0.5, 0, 0.5], ["Pd", "4e", 0.2011, 0.1049, 0.7488]], "relaxed_in": "r²SCAN", "starting_structure": "a calculated one from the Alexandria database"}, "values": {"filled_shells": {"La 5d": {"electrons_per_atom": 2.1, "centre_eV": -1.76, "lower_mark_eV": -3.7, "upper_mark_eV": -0.2}, "La 4f": {"electrons_per_atom": 0.2, "centre_eV": -1.85, "lower_mark_eV": -3.7, "upper_mark_eV": -0.2}, "Co 3d": {"electrons_per_atom": 7.9, "centre_eV": -1.84, "lower_mark_eV": -2.2, "upper_mark_eV": -1.4}, "Pd 4d": {"electrons_per_atom": 9.2, "centre_eV": -3.54, "lower_mark_eV": -4.0, "upper_mark_eV": -3.1}}, "states_at_the_fermi_level_per_eV_per_atom": 0.91, "mean_states_per_eV_per_atom_in_ranges_from_the_fermi_level": {"−1.5 to 0 eV": 0.61, "−0.3 to 0 eV": 0.76, "0 to 0.3 eV": 1.11, "0 to 1.5 eV": 1.42}, "shares_at_the_fermi_level_percent": {"La 5d": 72, "La 4f": 7, "Co 3d": 3, "Pd 4d": 3, "the rest": 15}, "states_at_the_fermi_level_per_eV_per_atom_of_its_element": {"La 5d": 1.09, "La 4f": 0.1, "Co 3d": 0.3, "Pd 4d": 0.088}}, "ground_state": {"method": "r²SCAN", "program": "our DFT code", "energy_above_hull_meV_per_atom": 68, "magnetic_order": "none"}, "notes_on_the_results": {"notes": ["Within 1.5 eV of the Fermi level the density of states, per eV and atom and averaged over about 0.1 eV, is highest (1.83) at +1.40 eV. Within 1.5 eV of the Fermi level it is lowest (0.37) at −1.40 eV."]}, "run_times": {"this_property": ["Our DFT code, r²SCAN single point with density of states (20 atoms, 100 k-points, 540-point k-mesh for the density of states): 4.5 min on 16 vCPUs (Intel Xeon)."]}}